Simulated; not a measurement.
{"material": "amorphous Ge₀.₇B₀.₃O₁.₁₃N₀.₄₈ on 4H-SiC", "family": "amorphous insulators on GaN and silicon carbide", "design": {"channel": "4H-SiC", "host": "Ge", "guest": "B", "share": 0.3, "nitrogen": 0.3}, "what": "one periodic stack of amorphous Ge₀.₇B₀.₃O₁.₁₃N₀.₄₈ and 4H-SiC(0001), with two interfaces", "formula": "B14C120Ge33H24N26O60Si120", "method": "Quenched from the melt with the learned potential PET-MAD, and partly relaxed in r²SCAN with the channel's inner planes held. The barriers use this stack's line-up, HSE06 edges for the channel, and dielectric-dependent PBE0 edges for the vibrating glass. The channel is two mirrored halves, whose backs are capped with hydrogen and face each other across a gap.", "check_against_measurements": {"summary": "Barriers for holes were compared with 18 photoemission values from three groups, mostly of simple oxides on GaN. A change of insulator within one group's values was 0.63 eV off, against 1.03 eV for predicting no change, but among the metal oxides alone it was hardly better than predicting no change. Barriers for electrons failed the same check (1.6 eV off, no better than no change), and oxynitrides, the interface's own dipole and the other properties are unchecked.", "properties": {"barrier for holes": {"bar": "missed, with an error in a change of 0.63 eV, where 0.5 was allowed and predicting no change gives 1.03", "least_change_taken_as_resolved": "0.65 eV"}}, "failed": {"barrier for electrons": "an error in a change of 1.63 eV, against a bar of 0.50 and 1.60 for predicting no change"}}, "known_limit": "Against 12 measured cases on GaN and SiC, ten of this method's conduction edges were within about 0.8 eV, as often high as low. MgO's was about 3 eV too low, and that of an oxide of Al and Ti 1.5 eV too high. So a change in the barrier for electrons between insulators was no better than predicting none.", "caveats": ["By our own rule, a cell is partly crystallised if its cations' strongest Bragg peak is over half a perfect crystal's. Glassy ones have 0.15 to 0.4 of it, and some lie between.", "The hybrid's gaps of these glasses can miss those of real films by about 2 eV either way. Silica's is 9.9 eV against a measured 8.9 (Afanas'ev and Stesmans, 2000), and MgO's barriers on GaN are 2.3 eV for holes and 0.1 for electrons, against a measured 1.2 and 2.8 (Supardan and colleagues, 2019)."], "quench_ps": 14.4, "partly_crystallised": false, "strongest_bragg_peak_of_the_cations": 0.147, "barriers_ev": {"electrons": null, "holes": null}, "r2scan_gap_at_one_k_point_ev": 0.009, "largest_force_left_ev_angstrom": 0.514, "structure_from_learned_potential": {"lattice_angstrom": [[9.228, 5.328, 0.0], [-9.228, 5.328, 0.0], [0.0, 0.0, 47.706]], "sites_fractional": [["Si", 0.9978, 0.5041, 0.5759], ["Si", 0.1725, 0.8425, 0.574], ["Si", 0.0003, 0.0064, 0.5732], ["Si", 0.1647, 0.3373, 0.5764], ["Si", 0.3295, 0.6702, 0.5754], ["Si", 0.336, 0.1714, 0.5735], ["Si", 0.4952, 0.4986, 0.5748], ["Si", 0.6627, 0.8371, 0.5737], ["Si", 0.4923, 0.0001, 0.5741], ["Si", 0.6602, 0.3359, 0.5745], ["Si", 0.8366, 0.6765, 0.5755], ["Si", 0.8295, 0.168, 0.5752], ["C", 0.1643, 0.6699, 0.5616], ["C", 0.3337, 0.0047, 0.5597], ["C", 0.1679, 0.173, 0.5611], ["C", 0.3306, 0.5029, 0.5624], ["C", 0.4957, 0.8346, 0.5606], ["C", 0.4985, 0.338, 0.5596], ["C", 0.6648, 0.6685, 0.5626], ["C", 0.8315, 0.0028, 0.5605], ["C", 0.6635, 0.168, 0.5621], ["C", 0.8317, 0.5047, 0.5625], ["C", 0.0029, 0.8388, 0.5612], ["C", 0.9975, 0.336, 0.5624], ["Si", 0.1662, 0.667, 0.5221], ["Si", 0.3335, 0.0007, 0.5211], ["Si", 0.1671, 0.1683, 0.5218], ["Si", 0.3325, 0.5, 0.5223], ["Si", 0.4989, 0.8333, 0.5216], ["Si", 0.4997, 0.3342, 0.5212], ["Si", 0.6663, 0.6666, 0.5222], ["Si", 0.833, 0.0006, 0.5215], ["Si", 0.6661, 0.1666, 0.5222], ["Si", 0.8332, 0.501, 0.5224], ["Si", 0.0006, 0.834, 0.5217], ["Si", 0.9995, 0.3336, 0.5224], ["C", 0.1667, 0.5, 0.5086], ["C", 0.3333, 0.8333, 0.5086], ["C", 0.1667, 1.0, 0.5086], ["C", 0.3333, 0.3333, 0.5086], ["C", 0.5, 0.6667, 0.5086], ["C", 0.5, 0.1667, 0.5086], ["C", 0.6667, 0.5, 0.5086], ["C", 0.8333, 0.8333, 0.5086], ["C", 0.6667, 1.0, 0.5086], ["C", 0.8333, 0.3333, 0.5086], ["C", 0.0, 0.6667, 0.5086], ["C", 0.0, 0.1667, 0.5086], ["Si", 0.1667, 0.5, 0.4689], ["Si", 0.3333, 0.8333, 0.4689], ["Si", 0.1667, 1.0, 0.4689], ["Si", 0.3333, 0.3333, 0.4689], ["Si", 0.5, 0.6667, 0.4689], ["Si", 0.5, 0.1667, 0.4689], ["Si", 0.6667, 0.5, 0.4689], ["Si", 0.8333, 0.8333, 0.4689], ["Si", 0.6667, 1.0, 0.4689], ["Si", 0.8333, 0.3333, 0.4689], ["Si", 0.0, 0.6667, 0.4689], ["Si", 0.0, 0.1667, 0.4689], ["C", 0.1667, 0.6667, 0.4557], ["C", 0.3333, 0.0, 0.4557], ["C", 0.1667, 0.1667, 0.4557], ["C", 0.3333, 0.5, 0.4557], ["C", 0.5, 0.8333, 0.4557], ["C", 0.5, 0.3333, 0.4557], ["C", 0.6667, 0.6667, 0.4557], ["C", 0.8333, 0.0, 0.4557], ["C", 0.6667, 0.1667, 0.4557], ["C", 0.8333, 0.5, 0.4557], ["C", 0.0, 0.8333, 0.4557], ["C", 0.0, 0.3333, 0.4557], ["Si", 0.1667, 0.6667, 0.4161], ["Si", 0.3333, 0.0, 0.4161], ["Si", 0.1667, 0.1667, 0.4161], ["Si", 0.3333, 0.5, 0.4161], ["Si", 0.5, 0.8333, 0.4161], ["Si", 0.5, 0.3333, 0.4161], ["Si", 0.6667, 0.6667, 0.4161], ["Si", 0.8333, 0.0, 0.4161], ["Si", 0.6667, 0.1667, 0.4161], ["Si", 0.8333, 0.5, 0.4161], ["Si", 0.0, 0.8333, 0.4161], ["Si", 0.0, 0.3333, 0.4161], ["C", 1.0, 0.5, 0.403], ["C", 0.1667, 0.8333, 0.403], ["C", 0.0, 0.0, 0.403], ["C", 0.1667, 0.3333, 0.403], ["C", 0.3333, 0.6667, 0.403], ["C", 0.3333, 0.1667, 0.403], ["C", 0.5, 0.5, 0.403], ["C", 0.6667, 0.8333, 0.403], ["C", 0.5, 1.0, 0.403], ["C", 0.6667, 0.3333, 0.403], ["C", 0.8333, 0.6667, 0.403], ["C", 0.8333, 0.1667, 0.403], ["Si", 1.0, 0.5, 0.3633], ["Si", 0.1667, 0.8333, 0.3633], ["Si", 0.0, 0.0, 0.3633], ["Si", 0.1667, 0.3333, 0.3633], ["Si", 0.3333, 0.6667, 0.3633], ["Si", 0.3333, 0.1667, 0.3633], ["Si", 0.5, 0.5, 0.3633], ["Si", 0.6667, 0.8333, 0.3633], ["Si", 0.5, 1.0, 0.3633], ["Si", 0.6667, 0.3333, 0.3633], ["Si", 0.8333, 0.6667, 0.3633], ["Si", 0.8333, 0.1667, 0.3633], ["C", 0.1667, 0.6667, 0.3501], ["C", 0.3333, 0.0, 0.3501], ["C", 0.1667, 0.1667, 0.3501], ["C", 0.3333, 0.5, 0.3501], ["C", 0.5, 0.8333, 0.3501], ["C", 0.5, 0.3333, 0.3501], ["C", 0.6667, 0.6667, 0.3501], ["C", 0.8333, 0.0, 0.3501], ["C", 0.6667, 0.1667, 0.3501], ["C", 0.8333, 0.5, 0.3501], ["C", 0.0, 0.8333, 0.3501], ["C", 0.0, 0.3333, 0.3501], ["H", 0.1667, 0.6667, 0.3277], ["H", 0.3333, 0.0, 0.3277], ["H", 0.1667, 0.1667, 0.3277], ["H", 0.3333, 0.5, 0.3277], ["H", 0.5, 0.8333, 0.3277], ["H", 0.5, 0.3333, 0.3277], ["H", 0.6667, 0.6667, 0.3277], ["H", 0.8333, 0.0, 0.3277], ["H", 0.6667, 0.1667, 0.3277], ["H", 0.8333, 0.5, 0.3277], ["H", 0.0, 0.8333, 0.3277], ["H", 0.0, 0.3333, 0.3277], ["Si", 0.0003, 0.5045, 0.9995], ["Si", 0.1666, 0.8366, 0.0011], ["Si", 0.0015, 0.0052, 0.0005], ["Si", 0.1765, 0.3473, 0.9965], ["Si", 0.3334, 0.6752, 0.9999], ["Si", 0.3392, 0.1713, 0.9999], ["Si", 0.5045, 0.5006, 0.9983], ["Si", 0.6719, 0.8399, 0.9993], ["Si", 0.5043, 0.0056, 0.0022], ["Si", 0.6729, 0.3383, 0.0009], ["Si", 0.8366, 0.6726, 0.0006], ["Si", 0.8284, 0.1664, 0.0004], ["C", 0.1653, 0.6684, 0.0143], ["C", 0.3349, 0.003, 0.0135], ["C", 0.1712, 0.1749, 0.0113], ["C", 0.3396, 0.5075, 0.012], ["C", 0.504, 0.8371, 0.0133], ["C", 0.5043, 0.3369, 0.0137], ["C", 0.6675, 0.6699, 0.0123], ["C", 0.835, 0.0041, 0.0139], ["C", 0.6693, 0.1721, 0.0151], ["C", 0.8363, 0.5051, 0.0138], ["C", 0.0015, 0.8389, 0.014], ["C", 0.0019, 0.3352, 0.0109], ["Si", 0.166, 0.6665, 0.053], ["Si", 0.3334, 0.0006, 0.0529], ["Si", 0.1676, 0.169, 0.0519], ["Si", 0.3345, 0.501, 0.0519], ["Si", 0.5008, 0.8334, 0.0527], ["Si", 0.5008, 0.334, 0.0527], ["Si", 0.6661, 0.6669, 0.0522], ["Si", 0.8333, 0.0005, 0.0529], ["Si", 0.6672, 0.1678, 0.0536], ["Si", 0.834, 0.501, 0.0529], ["Si", 0.0001, 0.8341, 0.053], ["Si", 0.001, 0.3336, 0.0517], ["C", 0.1667, 0.5, 0.0659], ["C", 0.3333, 0.8333, 0.0659], ["C", 0.1667, 1.0, 0.0659], ["C", 0.3333, 0.3333, 0.0659], ["C", 0.5, 0.6667, 0.0659], ["C", 0.5, 0.1667, 0.0659], ["C", 0.6667, 0.5, 0.0659], ["C", 0.8333, 0.8333, 0.0659], ["C", 0.6667, 1.0, 0.0659], ["C", 0.8333, 0.3333, 0.0659], ["C", 0.0, 0.6667, 0.0659], ["C", 0.0, 0.1667, 0.0659], ["Si", 0.1667, 0.5, 0.1056], ["Si", 0.3333, 0.8333, 0.1056], ["Si", 0.1667, 1.0, 0.1056], ["Si", 0.3333, 0.3333, 0.1056], ["Si", 0.5, 0.6667, 0.1056], ["Si", 0.5, 0.1667, 0.1056], ["Si", 0.6667, 0.5, 0.1056], ["Si", 0.8333, 0.8333, 0.1056], ["Si", 0.6667, 1.0, 0.1056], ["Si", 0.8333, 0.3333, 0.1056], ["Si", 0.0, 0.6667, 0.1056], ["Si", 0.0, 0.1667, 0.1056], ["C", 0.1667, 0.6667, 0.1188], ["C", 0.3333, 0.0, 0.1188], ["C", 0.1667, 0.1667, 0.1188], ["C", 0.3333, 0.5, 0.1188], ["C", 0.5, 0.8333, 0.1188], ["C", 0.5, 0.3333, 0.1188], ["C", 0.6667, 0.6667, 0.1188], ["C", 0.8333, 0.0, 0.1188], ["C", 0.6667, 0.1667, 0.1188], ["C", 0.8333, 0.5, 0.1188], ["C", 0.0, 0.8333, 0.1188], ["C", 0.0, 0.3333, 0.1188], ["Si", 0.1667, 0.6667, 0.1583], ["Si", 0.3333, 0.0, 0.1583], ["Si", 0.1667, 0.1667, 0.1583], ["Si", 0.3333, 0.5, 0.1583], ["Si", 0.5, 0.8333, 0.1583], ["Si", 0.5, 0.3333, 0.1583], ["Si", 0.6667, 0.6667, 0.1583], ["Si", 0.8333, 0.0, 0.1583], ["Si", 0.6667, 0.1667, 0.1583], ["Si", 0.8333, 0.5, 0.1583], ["Si", 0.0, 0.8333, 0.1583], ["Si", 0.0, 0.3333, 0.1583], ["C", 1.0, 0.5, 0.1714], ["C", 0.1667, 0.8333, 0.1714], ["C", 0.0, 0.0, 0.1714], ["C", 0.1667, 0.3333, 0.1714], ["C", 0.3333, 0.6667, 0.1714], ["C", 0.3333, 0.1667, 0.1714], ["C", 0.5, 0.5, 0.1714], ["C", 0.6667, 0.8333, 0.1714], ["C", 0.5, 1.0, 0.1714], ["C", 0.6667, 0.3333, 0.1714], ["C", 0.8333, 0.6667, 0.1714], ["C", 0.8333, 0.1667, 0.1714], ["Si", 1.0, 0.5, 0.2111], ["Si", 0.1667, 0.8333, 0.2111], ["Si", 0.0, 0.0, 0.2111], ["Si", 0.1667, 0.3333, 0.2111], ["Si", 0.3333, 0.6667, 0.2111], ["Si", 0.3333, 0.1667, 0.2111], ["Si", 0.5, 0.5, 0.2111], ["Si", 0.6667, 0.8333, 0.2111], ["Si", 0.5, 1.0, 0.2111], ["Si", 0.6667, 0.3333, 0.2111], ["Si", 0.8333, 0.6667, 0.2111], ["Si", 0.8333, 0.1667, 0.2111], ["C", 0.1667, 0.6667, 0.2243], ["C", 0.3333, 0.0, 0.2243], ["C", 0.1667, 0.1667, 0.2243], ["C", 0.3333, 0.5, 0.2243], ["C", 0.5, 0.8333, 0.2243], ["C", 0.5, 0.3333, 0.2243], ["C", 0.6667, 0.6667, 0.2243], ["C", 0.8333, 0.0, 0.2243], ["C", 0.6667, 0.1667, 0.2243], ["C", 0.8333, 0.5, 0.2243], ["C", 0.0, 0.8333, 0.2243], ["C", 0.0, 0.3333, 0.2243], ["H", 0.1667, 0.6667, 0.2468], ["H", 0.3333, 0.0, 0.2468], ["H", 0.1667, 0.1667, 0.2468], ["H", 0.3333, 0.5, 0.2468], ["H", 0.5, 0.8333, 0.2468], ["H", 0.5, 0.3333, 0.2468], ["H", 0.6667, 0.6667, 0.2468], ["H", 0.8333, 0.0, 0.2468], ["H", 0.6667, 0.1667, 0.2468], ["H", 0.8333, 0.5, 0.2468], ["H", 0.0, 0.8333, 0.2468], ["H", 0.0, 0.3333, 0.2468], ["O", 0.3126, 0.5544, 0.9221], ["O", 0.669, 0.9766, 0.6594], ["O", 0.8675, 0.9557, 0.7081], ["O", 0.832, 0.4909, 0.6424], ["Ge", 0.7528, 0.0134, 0.722], ["O", 0.6529, 0.8452, 0.6076], ["B", 0.1213, 0.3792, 0.805], ["N", 0.1429, 0.6929, 0.9131], ["N", 0.3464, 0.2084, 0.7574], ["O", 0.6884, 0.8586, 0.965], ["Ge", 0.1914, 0.4681, 0.7446], ["O", 0.8146, 0.5854, 0.6859], ["Ge", 0.1379, 0.1917, 0.8522], ["O", 0.6953, 0.7078, 0.6515], ["Ge", 0.6419, 0.2014, 0.903], ["N", 0.9278, 0.0697, 0.9162], ["N", 0.1143, 0.2416, 0.8168], ["O", 0.8399, 0.6835, 0.967], ["Ge", 0.1628, 0.6884, 0.949], ["B", 0.9725, 0.5415, 0.6361], ["O", 0.8077, 0.3307, 0.7709], ["O", 0.1383, 0.0248, 0.8586], ["N", 0.1471, 0.33, 0.6127], ["O", 0.0352, 0.0763, 0.7611], ["O", 0.7907, 0.1458, 0.9664], ["Ge", 0.0202, 0.064, 0.7974], ["O", 0.2135, 0.5647, 0.8651], ["O", 0.1864, 0.1378, 0.9165], ["B", 0.0827, 0.1779, 0.9177], ["N", 0.866, 0.5691, 0.8061], ["Ge", 0.6447, 0.9922, 0.6237], ["O", 0.9933, 0.005, 0.9666], ["B", 0.7618, 0.7094, 0.6307], ["O", 0.1965, 0.3344, 0.7248], ["N", 0.4246, 0.8377, 0.8841], ["Ge", 0.4371, 0.3253, 0.7873], ["O", 0.123, 0.3752, 0.7764], ["O", 0.729, 0.1287, 0.6996], ["N", 0.8639, 0.6073, 0.7439], ["O", 0.4119, 0.447, 0.8096], ["N", 0.8217, 0.1503, 0.6116], ["Ge", 0.4902, 0.3292, 0.6277], ["O", 0.573, 0.8419, 0.8315], ["O", 0.577, 0.1292, 0.7573], ["N", 0.6802, 0.3412, 0.9647], ["O", 0.8217, 0.334, 0.9109], ["O", 0.6362, 0.7603, 0.7758], ["Ge", 0.9904, 0.1597, 0.6257], ["O", 0.9046, 0.7525, 0.853], ["B", 0.4233, 0.9726, 0.8832], ["B", 0.6518, 0.078, 0.9539], ["B", 0.3338, 0.9142, 0.6255], ["N", 0.4744, 0.98, 0.6104], ["O", 0.6359, 0.5038, 0.8503], ["B", 0.7492, 0.4999, 0.6627], ["O", 0.0738, 0.9341, 0.8063], ["N", 0.1524, 0.7345, 0.8343], ["Ge", 0.0137, 0.0165, 0.6841], ["N", 0.0502, 0.8928, 0.6628], ["Ge", 0.2875, 0.4141, 0.6406], ["O", 0.3179, 0.0007, 0.891], ["O", 0.8026, 0.559, 0.9239], ["Ge", 0.5151, 0.3241, 0.9494], ["N", 0.5123, 0.2694, 0.913], ["Ge", 0.1463, 0.7964, 0.6737], ["B", 0.2184, 0.4264, 0.9345], ["Ge", 0.8469, 0.9336, 0.9427], ["O", 0.1179, 0.3186, 0.9179], ["N", 0.567, 0.0892, 0.8715], ["B", 0.8161, 0.6731, 0.9384], ["N", 0.3251, 0.5555, 0.6632], ["Ge", 0.0503, 0.6566, 0.7359], ["O", 0.1328, 0.705, 0.7695], ["B", 0.8831, 0.0565, 0.8878], ["Ge", 0.595, 0.9277, 0.8642], ["Ge", 0.693, 0.8118, 0.8101], ["Ge", 0.7837, 0.4824, 0.7735], ["Ge", 0.4609, 0.3769, 0.8399], ["O", 0.1576, 0.0813, 0.7078], ["N", 0.6291, 0.35, 0.7178], ["O", 0.3206, 0.6667, 0.6092], ["O", 0.7515, 0.9465, 0.8794], ["Ge", 0.1812, 0.1757, 0.7387], ["N", 0.3248, 0.2977, 0.8676], ["O", 0.511, 0.4798, 0.9639], ["N", 0.5921, 0.4038, 0.6609], ["N", 0.1943, 0.8712, 0.61], ["Ge", 0.4867, 0.1966, 0.7368], ["O", 0.4801, 0.4782, 0.6094], ["B", 0.6692, 0.0873, 0.6738], ["O", 0.6002, 0.611, 0.7224], ["O", 0.0004, 0.1444, 0.6623], ["Ge", 0.2739, 0.6634, 0.8971], ["O", 0.002, 0.5085, 0.6097], ["O", 0.142, 0.7908, 0.7107], ["O", 0.3616, 0.6144, 0.7514], ["O", 0.5248, 0.0179, 0.9686], ["O", 0.9805, 0.1613, 0.8696], ["O", 0.1601, 0.8333, 0.9673], ["O", 0.6391, 0.3344, 0.6078], ["O", 0.6051, 0.4448, 0.7719], ["Ge", 0.7725, 0.6421, 0.8286], ["Ge", 0.5538, 0.2564, 0.6843], ["Ge", 0.0397, 0.8813, 0.6248], ["O", 0.206, 0.385, 0.963], ["Ge", 0.719, 0.5456, 0.7177], ["N", 0.8615, 0.7169, 0.6111], ["O", 0.6144, 0.1646, 0.6617], ["O", 0.7998, 0.124, 0.7522], ["O", 0.3591, 0.1825, 0.966], ["N", 0.3272, 0.8658, 0.6546], ["Ge", 0.5455, 0.7062, 0.7439], ["B", 0.166, 0.601, 0.8422], ["B", 0.7268, 0.1951, 0.7594], ["O", 0.3285, 0.2828, 0.6505], ["O", 0.8104, 0.7788, 0.9242], ["O", 0.5815, 0.8629, 0.7261], ["N", 0.0029, 0.5177, 0.9635], ["O", 0.4165, 0.1069, 0.7042], ["N", 0.0061, 0.0148, 0.6091], ["N", 0.0862, 0.6221, 0.6554], ["Ge", 0.0813, 0.862, 0.8399], ["O", 0.356, 0.1766, 0.607], ["O", 0.6369, 0.0671, 0.926], ["Ge", 0.3342, 0.1745, 0.8949], ["O", 0.3171, 0.6947, 0.9669], ["Ge", 0.8425, 0.4378, 0.9412], ["N", 0.116, 0.5017, 0.818], ["Ge", 0.2749, 0.6699, 0.6458], ["Ge", 0.0619, 0.6293, 0.8025], ["O", 0.4594, 0.2404, 0.8173], ["O", 0.8407, 0.9902, 0.8084], ["O", 0.0745, 0.5097, 0.7271]]}, "structure_after_r2scan": {"lattice_angstrom": [[9.228, 5.328, 0.0], [-9.228, 5.328, 0.0], [0.0, 0.0, 47.706]], "sites_fractional": [["Si", 0.9951, 0.498, 0.5756], ["Si", 0.1721, 0.8369, 0.5736], ["Si", 0.9997, 0.0005, 0.5732], ["Si", 0.1614, 0.3306, 0.5759], ["Si", 0.3286, 0.6646, 0.5746], ["Si", 0.3345, 0.1649, 0.5732], ["Si", 0.4918, 0.4923, 0.5745], ["Si", 0.662, 0.8303, 0.5736], ["Si", 0.4924, 0.9949, 0.5742], ["Si", 0.66, 0.3325, 0.574], ["Si", 0.8365, 0.671, 0.5742], ["Si", 0.8287, 0.162, 0.5756], ["C", 0.1627, 0.6644, 0.5616], ["C", 0.3334, 0.9998, 0.5597], ["C", 0.1668, 0.1677, 0.5612], ["C", 0.3285, 0.4975, 0.5621], ["C", 0.4957, 0.8301, 0.5607], ["C", 0.4967, 0.3327, 0.5597], ["C", 0.6628, 0.6621, 0.5625], ["C", 0.8309, 0.9977, 0.5607], ["C", 0.6631, 0.1642, 0.5625], ["C", 0.8309, 0.4999, 0.562], ["C", 0.0027, 0.8346, 0.5608], ["C", 0.9954, 0.3308, 0.5625], ["Si", 0.1659, 0.6662, 0.5219], ["Si", 0.3337, 0.9999, 0.521], ["Si", 0.167, 0.1675, 0.5217], ["Si", 0.3322, 0.4991, 0.5221], ["Si", 0.499, 0.8328, 0.5216], ["Si", 0.4994, 0.3334, 0.5211], ["Si", 0.6657, 0.6653, 0.5221], ["Si", 0.833, 0.9999, 0.5216], ["Si", 0.6662, 0.1658, 0.5222], ["Si", 0.8331, 0.5001, 0.5221], ["Si", 0.0009, 0.8337, 0.5215], ["Si", 0.9991, 0.3326, 0.5223], ["C", 0.1667, 0.5, 0.5086], ["C", 0.3333, 0.8333, 0.5086], ["C", 0.1667, 1.0, 0.5086], ["C", 0.3333, 0.3333, 0.5086], ["C", 0.5, 0.6667, 0.5086], ["C", 0.5, 0.1667, 0.5086], ["C", 0.6667, 0.5, 0.5086], ["C", 0.8333, 0.8333, 0.5086], ["C", 0.6667, 1.0, 0.5086], ["C", 0.8333, 0.3333, 0.5086], ["C", 0.0, 0.6667, 0.5086], ["C", 0.0, 0.1667, 0.5086], ["Si", 0.1667, 0.5, 0.4689], ["Si", 0.3333, 0.8333, 0.4689], ["Si", 0.1667, 1.0, 0.4689], ["Si", 0.3333, 0.3333, 0.4689], ["Si", 0.5, 0.6667, 0.4689], ["Si", 0.5, 0.1667, 0.4689], ["Si", 0.6667, 0.5, 0.4689], ["Si", 0.8333, 0.8333, 0.4689], ["Si", 0.6667, 1.0, 0.4689], ["Si", 0.8333, 0.3333, 0.4689], ["Si", 0.0, 0.6667, 0.4689], ["Si", 0.0, 0.1667, 0.4689], ["C", 0.1667, 0.6667, 0.4557], ["C", 0.3333, 0.0, 0.4557], ["C", 0.1667, 0.1667, 0.4557], ["C", 0.3333, 0.5, 0.4557], ["C", 0.5, 0.8333, 0.4557], ["C", 0.5, 0.3333, 0.4557], ["C", 0.6667, 0.6667, 0.4557], ["C", 0.8333, 0.0, 0.4557], ["C", 0.6667, 0.1667, 0.4557], ["C", 0.8333, 0.5, 0.4557], ["C", 0.0, 0.8333, 0.4557], ["C", 0.0, 0.3333, 0.4557], ["Si", 0.1667, 0.6667, 0.4161], ["Si", 0.3333, 0.0, 0.4161], ["Si", 0.1667, 0.1667, 0.4161], ["Si", 0.3333, 0.5, 0.4161], ["Si", 0.5, 0.8333, 0.4161], ["Si", 0.5, 0.3333, 0.4161], ["Si", 0.6667, 0.6667, 0.4161], ["Si", 0.8333, 0.0, 0.4161], ["Si", 0.6667, 0.1667, 0.4161], ["Si", 0.8333, 0.5, 0.4161], ["Si", 0.0, 0.8333, 0.4161], ["Si", 0.0, 0.3333, 0.4161], ["C", 1.0, 0.5, 0.403], ["C", 0.1667, 0.8333, 0.403], ["C", 0.0, 0.0, 0.403], ["C", 0.1667, 0.3333, 0.403], ["C", 0.3333, 0.6667, 0.403], ["C", 0.3333, 0.1667, 0.403], ["C", 0.5, 0.5, 0.403], ["C", 0.6667, 0.8333, 0.403], ["C", 0.5, 1.0, 0.403], ["C", 0.6667, 0.3333, 0.403], ["C", 0.8333, 0.6667, 0.403], ["C", 0.8333, 0.1667, 0.403], ["Si", 1.0, 0.5, 0.3633], ["Si", 0.1667, 0.8333, 0.3633], ["Si", 0.0, 0.0, 0.3633], ["Si", 0.1667, 0.3333, 0.3633], ["Si", 0.3333, 0.6667, 0.3633], ["Si", 0.3333, 0.1667, 0.3633], ["Si", 0.5, 0.5, 0.3633], ["Si", 0.6667, 0.8333, 0.3633], ["Si", 0.5, 1.0, 0.3633], ["Si", 0.6667, 0.3333, 0.3633], ["Si", 0.8333, 0.6667, 0.3633], ["Si", 0.8333, 0.1667, 0.3633], ["C", 0.1667, 0.6667, 0.3501], ["C", 0.3333, 0.0, 0.3501], ["C", 0.1667, 0.1667, 0.3501], ["C", 0.3333, 0.5, 0.3501], ["C", 0.5, 0.8333, 0.3501], ["C", 0.5, 0.3333, 0.3501], ["C", 0.6667, 0.6667, 0.3501], ["C", 0.8333, 0.0, 0.3501], ["C", 0.6667, 0.1667, 0.3501], ["C", 0.8333, 0.5, 0.3501], ["C", 0.0, 0.8333, 0.3501], ["C", 0.0, 0.3333, 0.3501], ["H", 0.1667, 0.6667, 0.3277], ["H", 0.3333, 0.0, 0.3277], ["H", 0.1667, 0.1667, 0.3277], ["H", 0.3333, 0.5, 0.3277], ["H", 0.5, 0.8333, 0.3277], ["H", 0.5, 0.3333, 0.3277], ["H", 0.6667, 0.6667, 0.3277], ["H", 0.8333, 0.0, 0.3277], ["H", 0.6667, 0.1667, 0.3277], ["H", 0.8333, 0.5, 0.3277], ["H", 0.0, 0.8333, 0.3277], ["H", 0.0, 0.3333, 0.3277], ["Si", 0.0, 0.5012, 0.9995], ["Si", 0.1668, 0.8337, 0.0004], ["Si", 0.0016, 0.0012, 0.0011], ["Si", 0.1714, 0.3408, 0.9978], ["Si", 0.3341, 0.6716, 0.9999], ["Si", 0.3368, 0.1673, 0.0], ["Si", 0.5024, 0.4953, 0.9977], ["Si", 0.6719, 0.8373, 0.9994], ["Si", 0.5039, 0.0027, 0.002], ["Si", 0.6722, 0.3348, 0.001], ["Si", 0.8358, 0.6694, 0.0004], ["Si", 0.8291, 0.1637, 0.0013], ["C", 0.1658, 0.666, 0.0138], ["C", 0.3341, 0.9999, 0.0132], ["C", 0.1699, 0.1711, 0.0118], ["C", 0.3382, 0.5033, 0.0116], ["C", 0.5034, 0.8342, 0.0131], ["C", 0.5029, 0.3332, 0.0134], ["C", 0.6659, 0.666, 0.0118], ["C", 0.8352, 0.001, 0.0141], ["C", 0.6683, 0.169, 0.0152], ["C", 0.8357, 0.5025, 0.0135], ["C", 0.0015, 0.8348, 0.0138], ["C", 0.0004, 0.3327, 0.0117], ["Si", 0.1661, 0.6662, 0.0528], ["Si", 0.3334, 0.0001, 0.0527], ["Si", 0.1675, 0.1682, 0.0521], ["Si", 0.3348, 0.5007, 0.0519], ["Si", 0.5009, 0.8331, 0.0526], ["Si", 0.5008, 0.3336, 0.0526], ["Si", 0.6658, 0.6662, 0.052], ["Si", 0.8334, 0.0, 0.053], ["Si", 0.667, 0.1674, 0.0536], ["Si", 0.8342, 0.5006, 0.0528], ["Si", 0.0003, 0.8333, 0.0529], ["Si", 0.0004, 0.3333, 0.0521], ["C", 0.1667, 0.5, 0.0659], ["C", 0.3333, 0.8333, 0.0659], ["C", 0.1667, 1.0, 0.0659], ["C", 0.3333, 0.3333, 0.0659], ["C", 0.5, 0.6667, 0.0659], ["C", 0.5, 0.1667, 0.0659], ["C", 0.6667, 0.5, 0.0659], ["C", 0.8333, 0.8333, 0.0659], ["C", 0.6667, 1.0, 0.0659], ["C", 0.8333, 0.3333, 0.0659], ["C", 0.0, 0.6667, 0.0659], ["C", 0.0, 0.1667, 0.0659], ["Si", 0.1667, 0.5, 0.1056], ["Si", 0.3333, 0.8333, 0.1056], ["Si", 0.1667, 1.0, 0.1056], ["Si", 0.3333, 0.3333, 0.1056], ["Si", 0.5, 0.6667, 0.1056], ["Si", 0.5, 0.1667, 0.1056], ["Si", 0.6667, 0.5, 0.1056], ["Si", 0.8333, 0.8333, 0.1056], ["Si", 0.6667, 1.0, 0.1056], ["Si", 0.8333, 0.3333, 0.1056], ["Si", 0.0, 0.6667, 0.1056], ["Si", 0.0, 0.1667, 0.1056], ["C", 0.1667, 0.6667, 0.1188], ["C", 0.3333, 0.0, 0.1188], ["C", 0.1667, 0.1667, 0.1188], ["C", 0.3333, 0.5, 0.1188], ["C", 0.5, 0.8333, 0.1188], ["C", 0.5, 0.3333, 0.1188], ["C", 0.6667, 0.6667, 0.1188], ["C", 0.8333, 0.0, 0.1188], ["C", 0.6667, 0.1667, 0.1188], ["C", 0.8333, 0.5, 0.1188], ["C", 0.0, 0.8333, 0.1188], ["C", 0.0, 0.3333, 0.1188], ["Si", 0.1667, 0.6667, 0.1583], ["Si", 0.3333, 0.0, 0.1583], ["Si", 0.1667, 0.1667, 0.1583], ["Si", 0.3333, 0.5, 0.1583], ["Si", 0.5, 0.8333, 0.1583], ["Si", 0.5, 0.3333, 0.1583], ["Si", 0.6667, 0.6667, 0.1583], ["Si", 0.8333, 0.0, 0.1583], ["Si", 0.6667, 0.1667, 0.1583], ["Si", 0.8333, 0.5, 0.1583], ["Si", 0.0, 0.8333, 0.1583], ["Si", 0.0, 0.3333, 0.1583], ["C", 1.0, 0.5, 0.1714], ["C", 0.1667, 0.8333, 0.1714], ["C", 0.0, 0.0, 0.1714], ["C", 0.1667, 0.3333, 0.1714], ["C", 0.3333, 0.6667, 0.1714], ["C", 0.3333, 0.1667, 0.1714], ["C", 0.5, 0.5, 0.1714], ["C", 0.6667, 0.8333, 0.1714], ["C", 0.5, 1.0, 0.1714], ["C", 0.6667, 0.3333, 0.1714], ["C", 0.8333, 0.6667, 0.1714], ["C", 0.8333, 0.1667, 0.1714], ["Si", 1.0, 0.5, 0.2111], ["Si", 0.1667, 0.8333, 0.2111], ["Si", 0.0, 0.0, 0.2111], ["Si", 0.1667, 0.3333, 0.2111], ["Si", 0.3333, 0.6667, 0.2111], ["Si", 0.3333, 0.1667, 0.2111], ["Si", 0.5, 0.5, 0.2111], ["Si", 0.6667, 0.8333, 0.2111], ["Si", 0.5, 1.0, 0.2111], ["Si", 0.6667, 0.3333, 0.2111], ["Si", 0.8333, 0.6667, 0.2111], ["Si", 0.8333, 0.1667, 0.2111], ["C", 0.1667, 0.6667, 0.2243], ["C", 0.3333, 0.0, 0.2243], ["C", 0.1667, 0.1667, 0.2243], ["C", 0.3333, 0.5, 0.2243], ["C", 0.5, 0.8333, 0.2243], ["C", 0.5, 0.3333, 0.2243], ["C", 0.6667, 0.6667, 0.2243], ["C", 0.8333, 0.0, 0.2243], ["C", 0.6667, 0.1667, 0.2243], ["C", 0.8333, 0.5, 0.2243], ["C", 0.0, 0.8333, 0.2243], ["C", 0.0, 0.3333, 0.2243], ["H", 0.1667, 0.6667, 0.2468], ["H", 0.3333, 0.0, 0.2468], ["H", 0.1667, 0.1667, 0.2468], ["H", 0.3333, 0.5, 0.2468], ["H", 0.5, 0.8333, 0.2468], ["H", 0.5, 0.3333, 0.2468], ["H", 0.6667, 0.6667, 0.2468], ["H", 0.8333, 0.0, 0.2468], ["H", 0.6667, 0.1667, 0.2468], ["H", 0.8333, 0.5, 0.2468], ["H", 0.0, 0.8333, 0.2468], ["H", 0.0, 0.3333, 0.2468], ["O", 0.3047, 0.5279, 0.9234], ["O", 0.6678, 0.9328, 0.6587], ["O", 0.8661, 0.9102, 0.7081], ["O", 0.8274, 0.4872, 0.6436], ["Ge", 0.7442, 0.9507, 0.7244], ["O", 0.6518, 0.8311, 0.6076], ["B", 0.1227, 0.3315, 0.8057], ["N", 0.1547, 0.677, 0.9124], ["N", 0.3509, 0.1542, 0.7569], ["O", 0.6899, 0.8585, 0.9649], ["Ge", 0.1941, 0.4253, 0.7474], ["O", 0.7958, 0.5533, 0.6888], ["Ge", 0.1477, 0.1503, 0.852], ["O", 0.6788, 0.6185, 0.6503], ["Ge", 0.6469, 0.1794, 0.9039], ["N", 0.9508, 0.0762, 0.9188], ["N", 0.1225, 0.196, 0.8162], ["O", 0.8381, 0.6767, 0.9667], ["Ge", 0.1664, 0.6801, 0.9496], ["B", 0.9645, 0.5262, 0.6364], ["O", 0.8095, 0.2698, 0.7721], ["O", 0.1306, 0.9767, 0.8577], ["N", 0.1446, 0.3188, 0.6127], ["O", 0.0411, 0.028, 0.7609], ["O", 0.7947, 0.1437, 0.9673], ["Ge", 0.0298, 0.0164, 0.7974], ["O", 0.2222, 0.5301, 0.8672], ["O", 0.1654, 0.0502, 0.9133], ["B", 0.1094, 0.1362, 0.9203], ["N", 0.8753, 0.5174, 0.8068], ["Ge", 0.6445, 0.9778, 0.6243], ["O", 0.9965, 0.997, 0.9672], ["B", 0.7602, 0.667, 0.6297], ["O", 0.2117, 0.299, 0.7275], ["N", 0.4458, 0.809, 0.8858], ["Ge", 0.4414, 0.2628, 0.7879], ["O", 0.1039, 0.3241, 0.7771], ["O", 0.7146, 0.0636, 0.7024], ["N", 0.8667, 0.5494, 0.7453], ["O", 0.4232, 0.3894, 0.8099], ["N", 0.8208, 0.138, 0.6124], ["Ge", 0.4855, 0.3081, 0.628], ["O", 0.593, 0.7998, 0.8355], ["O", 0.5764, 0.0718, 0.7572], ["N", 0.6783, 0.336, 0.9646], ["O", 0.8212, 0.3252, 0.9113], ["O", 0.6479, 0.7112, 0.7794], ["Ge", 0.9895, 0.1475, 0.6268], ["O", 0.9159, 0.6992, 0.854], ["B", 0.4401, 0.9412, 0.8837], ["B", 0.6575, 0.0683, 0.9548], ["B", 0.3325, 0.9041, 0.6253], ["N", 0.4749, 0.9709, 0.611], ["O", 0.6457, 0.4428, 0.8509], ["B", 0.7334, 0.4872, 0.6637], ["O", 0.0816, 0.8839, 0.8055], ["N", 0.1648, 0.6936, 0.8344], ["Ge", 0.0122, 0.9918, 0.6843], ["N", 0.0418, 0.8668, 0.6626], ["Ge", 0.3004, 0.412, 0.6368], ["O", 0.3273, 0.9589, 0.8903], ["O", 0.8062, 0.5566, 0.9234], ["Ge", 0.5106, 0.3097, 0.9491], ["N", 0.5082, 0.2347, 0.9141], ["Ge", 0.1413, 0.7753, 0.6745], ["B", 0.2319, 0.3973, 0.9367], ["Ge", 0.8501, 0.9314, 0.9435], ["O", 0.2104, 0.2789, 0.922], ["N", 0.5809, 0.0603, 0.8726], ["B", 0.8167, 0.6693, 0.9382], ["N", 0.3302, 0.5477, 0.6614], ["Ge", 0.0545, 0.6129, 0.7362], ["O", 0.1396, 0.6567, 0.7697], ["B", 0.9109, 0.0567, 0.8899], ["Ge", 0.6186, 0.9026, 0.8663], ["Ge", 0.7078, 0.763, 0.8139], ["Ge", 0.791, 0.4236, 0.7751], ["Ge", 0.4696, 0.3176, 0.8404], ["O", 0.1618, 0.0507, 0.7065], ["N", 0.6363, 0.2981, 0.7181], ["O", 0.3191, 0.6552, 0.6085], ["O", 0.7822, 0.9421, 0.8811], ["Ge", 0.1887, 0.1335, 0.7391], ["N", 0.332, 0.2457, 0.8674], ["O", 0.5024, 0.4665, 0.9631], ["N", 0.5863, 0.354, 0.6614], ["N", 0.1941, 0.8615, 0.6098], ["Ge", 0.4909, 0.1428, 0.7363], ["O", 0.4645, 0.4598, 0.6096], ["B", 0.6761, 0.0407, 0.6753], ["O", 0.5844, 0.5399, 0.7287], ["O", 0.9944, 0.1204, 0.6633], ["Ge", 0.288, 0.6396, 0.8975], ["O", 0.9907, 0.4942, 0.6097], ["O", 0.1321, 0.7539, 0.7114], ["O", 0.3621, 0.5613, 0.7592], ["O", 0.5275, 0.0154, 0.9682], ["O", 0.0115, 0.1544, 0.8714], ["O", 0.1632, 0.8273, 0.9663], ["O", 0.6394, 0.3353, 0.6074], ["O", 0.6108, 0.3781, 0.7726], ["Ge", 0.7821, 0.586, 0.8304], ["Ge", 0.5666, 0.2125, 0.6845], ["Ge", 0.0392, 0.869, 0.6246], ["O", 0.1814, 0.3713, 0.964], ["Ge", 0.7145, 0.4914, 0.7215], ["N", 0.8653, 0.7094, 0.6099], ["O", 0.646, 0.1375, 0.6625], ["O", 0.7954, 0.0593, 0.7546], ["O", 0.3524, 0.1738, 0.9658], ["N", 0.3223, 0.8511, 0.6544], ["Ge", 0.5428, 0.6479, 0.7495], ["B", 0.1773, 0.5615, 0.8433], ["B", 0.7252, 0.1346, 0.7608], ["O", 0.331, 0.2792, 0.6505], ["O", 0.8106, 0.7762, 0.9244], ["O", 0.5772, 0.796, 0.7288], ["N", 0.0015, 0.5145, 0.963], ["O", 0.4233, 0.06, 0.7027], ["N", 0.0086, 0.006, 0.6094], ["N", 0.0842, 0.603, 0.6549], ["Ge", 0.089, 0.817, 0.8398], ["O", 0.3536, 0.1623, 0.6069], ["O", 0.6505, 0.0497, 0.9267], ["Ge", 0.3333, 0.1264, 0.896], ["O", 0.3207, 0.6883, 0.9664], ["Ge", 0.8384, 0.4311, 0.9413], ["N", 0.1299, 0.4597, 0.8192], ["Ge", 0.2737, 0.6597, 0.6446], ["Ge", 0.0728, 0.584, 0.8032], ["O", 0.4622, 0.1769, 0.8179], ["O", 0.8537, 0.9413, 0.8103], ["O", 0.0957, 0.4783, 0.7262]]}, "definitions": "The barrier for holes is the channel's valence edge less the insulator's, and that for electrons is the insulator's conduction edge less the channel's. By our own rule, the glass's valence edge passes over one filled level for every 20 anions, which in oxides usually puts it 0.2 to 0.7 eV under the highest, and with nitrogen can put it further. Its conduction edge passes over up to as many empty levels that are spread over fewer than ten atoms.", "notes_on_the_results": {"why_null": "Most of this design's stacks have no gap, so charge can cross their interfaces and pin the line-up. The mean barriers are left null, as are those of each stack with no gap."}, "run_times": ["r²SCAN and HSE06 on the channel's crystal (8 atoms): 8 s on 16 vCPUs (Intel Xeon).", "melt, quench and vibrations of the glass with PET-MAD, 6 runs (123 atoms): 2,557 to 3,940 s each on 4 vCPUs (AMD EPYC).", "r²SCAN relaxation of the glass in the DFT code, 6 runs (123 atoms): 211 to 598 s each on 16 vCPUs (Intel Xeon).", "levels of the glass in the DFT code, once with HSE06 and twice with dielectric-dependent PBE0, 6 runs (123 atoms): 546 to 910 s each on 16 vCPUs (Intel Xeon).", "melt and quench of the insulator on the channel with PET-MAD, 10 runs (301 atoms): 1,029 to 2,739 s each on 16 vCPUs (AMD EPYC, Intel Xeon).", "r²SCAN relaxation of the stack in the DFT code, 10 runs (397 atoms): 210 to 754 s each on 16 vCPUs (Intel Xeon)."]}